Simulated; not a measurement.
{"formula": "PaIrAl", "space_group": "P-62m", "property": "Bader charges", "method": {"name": "r²SCAN, with Bader's analysis of the density", "program": "our DFT code", "known_error": "In our tests on over 100 crystals, our DFT code's and VASP's mean charges of an element differed by 0.01 e in the median, and by about 0.3 e at most, in perchlorates, where our DFT code's match a calculation with all the electrons."}, "notes": ["Sites are numbered by element in the order of the structure's list, and are given only where an element's atoms differ by 0.05 e or more.", "A Bader charge is not an oxidation state: in a salt it's usually smaller, and in an alloy it also counts how the atoms share the space.", "Our own script averages the atoms' charges, and gives any maximum of the density on a bond between two like atoms of a non-metal or metalloid to those atoms.", "Electrons between the atoms, as in an electride, count as an atom's unless the density has a maximum there.", "The values leave out spin–orbit coupling.", "The remaining notes are on the crystal's structure and ground state.", "Few compounds of Pa have been made, so a missing competing phase is likelier than usual.", "DFT can miss strong correlation in the 5f bands of protactinium, so the real states at the Fermi level may be quite different."], "structure": {"cell": {"a": 7.029, "c": 4.045}, "sites": [["Pa", "3f", 0.4194, 0, 0], ["Ir", "1a", 0, 0, 0], ["Ir", "2d", "1/3", "2/3", 0.5], ["Al", "3g", 0.7647, 0, 0.5]], "relaxed_in": "r²SCAN", "starting_structure": "a calculated one from the Alexandria database"}, "values": {"mean_charges_e": {"Pa": 1.57, "Ir": -3.06, "Al": 1.49}, "charges_of_unlike_sites_e": {"Ir1": -3.92, "Ir2": -2.63}, "mean_basin_volumes_Å3": {"Pa": 20.1, "Ir": 29.0, "Al": 8.6}}, "ground_state": {"method": "r²SCAN", "program": "our DFT code", "energy_above_hull_meV_per_atom": 0, "magnetic_order": "none"}, "run_times": {"this_property": ["Our DFT code, r²SCAN single point with Bader charges (9 atoms, 588 k-points): 94 s on 4 vCPUs (Intel Xeon)."]}}